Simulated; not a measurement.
{"formula": "CaAgIrF6", "space_group": "P-31c", "property": "band gap", "method": {"name": "HSE06, without phonons or spin–orbit coupling, but for the values that name the coupling", "program": "dft", "known_error": "We have no test on such crystals, and in our tests on nine compounds of Pd, Pt or Ir without moments, none an oxide, fluoride or chloride, HSE06 missed the measured gap by 0.3 eV on average, either way."}, "notes": ["If this gap lies between the filled and the empty d levels of Ir, excitations within that shell can absorb light far below it.", "The change that spin–orbit coupling makes to the gap is from HSE06 made self-consistent with it."], "structure": {"cell": {"a": 5.784, "c": 9.377}, "sites": [["Ag", "2b", 0, 0, 0], ["Ca", "2c", "1/3", "2/3", 0.25], ["Ir", "2d", "2/3", "1/3", 0.25], ["F", "12i", 0.0327, 0.3747, 0.636]], "relaxed_in": "r²SCAN", "starting_structure": "a calculated one from the Alexandria database"}, "values": {"band_gap_eV": 3.91, "gap_type": "direct", "valence_top_at": "Γ", "conduction_bottom_at": "Γ", "least_direct_gap_eV": 3.91, "band_gap_with_spin_orbit_eV": 3.53, "least_direct_gap_with_spin_orbit_eV": 3.53}, "ground_state": {"method": "r²SCAN", "program": "dft", "energy_above_hull_meV_per_atom": 74, "band_gap_eV": 2.41, "band_gap_with_spin_orbit_eV": 2.05, "magnetic_order": "none"}, "run_times": {"this_property": ["HSE06 single point with band energies (18 atoms, 48 k-points, bands at 4 k-points): 34 s on 16 vCPUs (AMD EPYC).", "HSE06 single point (18 atoms, 18 k-points): 10 s on 16 vCPUs (AMD EPYC).", "HSE06+SOC single point (18 atoms, 18 k-points): 64 s on 16 vCPUs (AMD EPYC).", "Together these used 29 vCPU-minutes."]}}